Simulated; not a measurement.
{"formula": "NiRhZn4", "space_group": "C2/m", "property": "relaxed structure and formation energy", "method": {"name": "r²SCAN", "program": "dft", "known_error": "On alloys and other crystals with few anions or none in our tests, it missed measured formation enthalpies by 0.05 eV per atom and volumes by 1.5% on average. Its competing phases and elements may have used any of our builds. Put on one zero, their energies agreed within 0.13 meV per atom in nine of ten, but about one magnetic run in fifty ended in another state."}, "notes": ["A learned potential took the relaxation's first steps, and DFT finished it. No distortion of lower symmetry was looked for, except any that an order of spins or orbitals brings, so the crystal may be unstable against one.", "The hull is built from a list of measured and predicted phases of these elements, in the same method. Most of those were relaxed by a learned potential and then loosely by DFT, which in a few left the potential's cell as it was.", "In our tests the cohesive energies of 22 transition metals missed by 0.4 eV per atom on average, and a compound carries its elements' errors in proportion.", "The states at the Fermi level are averaged over about 0.1 eV.", "A label such as Zn1 counts that element's sites, in the structure's order.", "The formation energy is relative to ferromagnetic fcc Ni, fcc Rh and hcp Zn.", "Our list of phases has no other structure of this formula, so none was compared."], "values": {"formation_energy_eV_per_atom": -0.27, "energy_above_hull_meV_per_atom": 72, "cohesive_energy_eV_per_atom": 2.93, "band_gap_eV": 0.0, "states_at_fermi_level_per_eV_per_atom": 0.32, "unenhanced_sommerfeld_coefficient_mJ_per_K2_per_mol_of_atoms": 0.75, "density_g_per_cm3": 9.08, "volume_Å3_per_atom": 12.9, "magnetic_order": "none", "dimensions_of_bonding": 3, "is_polar": false, "nearest_neighbours_Å": {"Ni–Zn": 2.56, "Rh–Zn": 2.6}, "neighbours": {"Ni": "10 Zn (8 at 2.56 and 2 at 2.71 Å) and 2 Rh at 2.75 Å [cuboctahedron]", "Rh": "10 Zn (8 at 2.60 and 2 at 2.72 Å) and 2 Ni at 2.75 Å [cuboctahedron]", "Zn1": "3 Ni (2 at 2.56 and 1 at 2.71 Å), 7 Zn at 2.60 to 2.83 Å and 2 Rh at 2.60 Å [cuboctahedron]", "Zn2": "2 Ni at 2.56 Å, 3 Rh (2 at 2.60 and 1 at 2.72 Å) and 7 Zn at 2.60 to 2.83 Å [cuboctahedron]"}, "shortest_distances_of_other_pairs_Å": {"Ni–Ni": 3.5, "Rh–Rh": 3.5}, "lowest_mixture_of_other_formulas": [{"formula": "RhZn3", "space_group": "I4/mmm", "share_of_atoms": 0.667, "formation_energy_eV_per_atom": -0.386, "structure_is_from": "Alexandria"}, {"formula": "NiZn", "space_group": "P4/mmm", "share_of_atoms": 0.333, "formation_energy_eV_per_atom": -0.254, "structure_is_from": "the Materials Project"}], "energy_above_that_mixture_meV_per_atom": 72}, "structure": {"cell": {"a": 8.483, "b": 3.5, "c": 5.51, "beta": 108.87}, "sites": [["Ni", "2a", 0, 0, 0], ["Rh", "2c", 0, 0, 0.5], ["Zn", "4i", 0.3374, 0, 0.1621], ["Zn", "4i", 0.3385, 0, 0.6763]], "relaxed_in": "r²SCAN", "before_relaxation": {"source": "a calculated one from the Alexandria database", "space_group": "C2/m", "cell": {"a": 8.554, "b": 3.597, "c": 5.578, "beta": 109.1}, "sites": [["Ni", "2a", 0, 0, 0], ["Rh", "2c", 0, 0, 0.5], ["Zn", "4i", 0.3375, 0, 0.1633], ["Zn", "4i", 0.3389, 0, 0.6761]]}}, "notes_on_the_results": {"notes": ["No lower state came from starting with parallel or opposed spins."]}, "run_times": {"relaxation_and_ground_state": ["The learned potential PET-OMat, first guess at the structure, which DFT may not use (6 atoms): 9 s on 4 vCPUs (AMD EPYC).", "r²SCAN single point, 9 runs (6 atoms): from 6 s (480 k-points, light settings) to 16 s (1,323 k-points) on 4 vCPUs (AMD EPYC), summing to 91 s.", "r²SCAN single point, 4 runs (12 atoms, spin-polarised, light settings): from 11 s (240 k-points) to 13 s (270 k-points) on 16 vCPUs (AMD EPYC), summing to 48 s.", "r²SCAN relaxation, 2 runs (6 atoms, 6 steps): 9 s (525 k-points) and 14 s (1,323 k-points) on 16 vCPUs (AMD EPYC).", "r²SCAN single point with band energies (6 atoms, 576 k-points, bands at 761 k-points): 9 s on 16 vCPUs (AMD EPYC).", "Together these used 28 vCPU-minutes."]}}